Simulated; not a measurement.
{"formula": "Gd4Cu2O", "space_group": "I4/mmm", "property": "magnetic moments under pressure", "method": {"name": "r²SCAN, from cells of slightly less and more volume with the shape and atoms relaxed, at 0 K", "program": "dft", "known_error": "In our tests of r²SCAN on three strongly magnetic metals, the net moment's fall with pressure was within 12% of the measured one in two of them, but three times too small in YFe₂, and in 29 crystals whose d ln m/d ln V was 1 or more, another meta-GGA found no magnetic order in half, and typically differed by a factor of two in the rest."}, "notes": ["The remaining notes are on the crystal's structure and ground state.", "r²SCAN can choose the wrong magnetic order in a metal."], "caution": "The crystal's structure or ground state is in some doubt; see the notes after the results.", "structure": {"cell": {"a": 4.727, "c": 13.9}, "sites": [["Gd", "4c", 0, 0.5, 0], ["Gd", "4e", 0, 0, 0.1871], ["Cu", "4e", 0, 0, 0.3803], ["O", "2a", 0, 0, 0]], "relaxed_in": "r²SCAN", "starting_structure": "a calculated one from the Alexandria database"}, "values": {"log_moment_slope_with_log_volume": 0.14, "hydrostatic_bulk_modulus_GPa": 72.7}, "ground_state": {"method": "r²SCAN", "program": "dft", "energy_above_hull_meV_per_atom": 87, "magnetic_order": "antiferromagnetic", "kind_of_order_is_decided_in_this_method": false}, "notes_on_the_results": {"notes": ["With 2% less and more volume (steps of 0.02 in ln V), and the shape and atoms relaxed, in the same magnetic order, the pressure changes by +1.51 and −1.40 GPa, which is a bulk modulus of 72.7 GPa. Each 1% of volume changes a by 0.30% and c by 0.40%.", "The integral of the spin density's size, which is 4.35 μB per atom, changes by −0.29% when squeezed and by +0.26% when stretched, so d ln m/d ln V is 0.14.", "The remaining notes are on the crystal's structure and ground state.", "The magnetic order is undecided, since the lowest states are too close to rank with confidence."]}, "run_times": {"this_property": ["r²SCAN relaxation in a fixed cell, 5 runs (14 atoms, 288 k-points, spin-polarised): from 25 s (1 step) to 48 s (4 steps) on 16 vCPUs (AMD EPYC), summing to 3.0 min."]}}